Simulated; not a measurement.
{"formula": "Cs2VI6", "space_group": "R-3m", "property": "magnetic ground state among collinear orders", "method": {"name": "r²SCAN+U+rVV10 (U = 1 eV on V)", "program": "dft", "known_error": "On oxides and halides with a U in our tests, it told rightly whether a magnet has a net moment or is an antiferromagnet in 158 of 184, missed measured ordered moments by 0.3 μB on average, and gave an order to 10 of 11 that really have none. Its competing phases and elements may have used any of our builds. Put on one zero, their energies agreed within 0.13 meV per atom in nine of ten, but about one magnetic run in fifty ended in another state."}, "notes": ["The moments are spins alone, and a site's is that within a sphere whose radius is about 0.4 of its atom's shortest bond.", "The values with spin–orbit coupling rest on a further run, with no atom moved and the spins started along c. All the others leave it out.", "With a U, an order of the d orbitals can distort a crystal far more than it really does."], "caution": "Some of these results are doubtful; see the notes after them.", "values": {"magnetic_order": "antiferromagnetic", "kind_of_order_is_decided_in_this_method": false, "net_moment_μB_per_formula_unit": 0.0, "site_moments_μB": {"V": [1.97, -1.97]}, "with_spin_orbit": {"sizes_of_spin_moments_μB": {"V": 1.97}}, "without_it_on_the_same_k_points": {"sizes_of_spin_moments_μB": {"V": 1.96}}, "list_of_orders": [{"order": "parallel spins", "energy_meV_per_magnetic_atom": 0}, {"order": "the ground state's order (spins opposed in 2/3 of the V–V pairs at 8.01 Å)", "energy_meV_per_magnetic_atom": 6.9}, {"order": "spins opposed in 1/3 of the V–V pairs at 8.01 Å", "energy_meV_per_magnetic_atom": 7.0}, {"order": "spins opposed in all of the V–V pairs at 8.01 Å", "energy_meV_per_magnetic_atom": 7.6}]}, "structure": {"cell": {"a": 8.043, "c": 19.563}, "sites": [["Cs", "6c", 0, 0, 0.2493], ["V", "3a", 0, 0, 0], ["I", "18h", 0.163, 0.837, 0.081]], "relaxed_in": "r²SCAN+U+rVV10 (U = 1 eV on V)", "starting_structure": "a calculated one, made by putting other elements into a structure from the Materials Project or the Crystallography Open Database and relaxing it with the learned potential PET-OMat"}, "ground_state": {"method": "r²SCAN+U+rVV10", "program": "dft", "energy_above_hull_meV_per_atom": 51}, "notes_on_the_results": {"notes": ["By their coarse meshes of k-points, the list's energies can be several meV off.", "The crystal's structure is within 0.1 Å of space group Fm-3m.", "The crystal's relaxation began in space group Fm-3m with 9 atoms in the primitive cell, and didn't keep that symmetry.", "The magnetic order is undecided, since the lowest states are too close to rank with confidence. One of them has a net moment of 1.7 μB per formula unit, and the values are for another. Spins are opposed in 2/3 of the V–V pairs at 8.01 Å and in 2/3 at 8.04 Å. The spins form alternating (1 −1 2) layers, 5.7 Å apart. In the usual cubic axes of the undistorted crystal, they are (100) layers. With its spins parallel, the net moment is 1.75 μB per formula unit, which counts the spin outside the spheres too.", "This is the lowest state found from seven collinear starts. The list's distances and energies, per V, are from rougher runs with fewer k-points, on the structure relaxed from parallel spins. With the full k-points, and relaxed only where that promised a gain, this state lies 1.1 meV per V below parallel spins. Relaxing this order promised next to no gain, so its structure is the one to which the parallel start relaxed. The list leaves out the state without moments, which lies at +951.", "The electrons with a U may settle in several states, and this is the lowest that a search found in this cell. The orbitals with a U have less symmetry than the starting structure, and the atoms were free to follow. A run that starts from free atoms' orbitals, with high parallel spins, ends instead in another metallic state. That lies 31 meV per atom above the lowest state that a search of the orbitals finds, with both on a starting guess that a learned potential had relaxed and DFT hadn't.", "The crystal comes out as a metal with its U, which suits insulators: a U favours moments, and an order of charges or orbitals that would open a gap can be missed."]}}